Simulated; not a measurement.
{"formula": "Ta2CoAs", "space_group": "Amm2", "property": "relaxed structure and formation energy", "method": {"name": "r²SCAN", "program": "dft", "known_error": "On magnetic metals in our tests, it missed measured formation enthalpies by 0.08 eV per atom and volumes by 2% on average. Its competing phases and elements may have used any of our builds. Put on one zero, their energies agreed within 0.13 meV per atom in nine of ten, but about one magnetic run in fifty ended in another state."}, "notes": ["A learned potential took the relaxation's first steps, and DFT finished it. No distortion of lower symmetry was looked for, except any that an order of spins or orbitals brings, so the crystal may be unstable against one.", "The values with spin–orbit coupling rest on a further run, with no atom moved and the spins started along c. All the others leave it out.", "The hull is built from a list of measured and predicted phases of these elements, in the same method. Most of those were relaxed by a learned potential and then loosely by DFT, which in a few left the potential's cell as it was.", "In our tests the cohesive energies of 22 transition metals missed by 0.4 eV per atom on average, and a compound carries its elements' errors in proportion.", "The states at the Fermi level are averaged over about 0.1 eV.", "A label such as Ta1 counts that element's sites, in the structure's order.", "The formation energy is relative to bcc Ta, ferromagnetic fcc Co (lower in r²SCAN than its usual form) and black As (not its usual form).", "Our list of phases has no other structure of this formula, so none was compared.", "r²SCAN puts the magnetic metals Cr, Fe and Co too low in energy beside many of their compounds, so one that has been made can seem unstable, most of all where that element is among its competing phases. In our tests, the formation energies of CoSb, Co₂P, Zr₂Co, HfCo₂, FeGe, FeSi and Cr₃Si lay about 0.1 to 0.2 eV per atom above measured ones, but those of Pt's alloys with Cr or Fe (CrPt₃, FePt, FePt₃ and Fe₃Pt) lay about as far below.", "r²SCAN can give a metal moments that are too large, or that the real one lacks, and can choose the wrong order."], "structure": {"cell": {"a": 3.681, "b": 3.288, "c": 10.042}, "sites": [["Ta", "2a", 0, 0, 0], ["Ta", "2b", 0.5, 0, 0.3282], ["Co", "2a", 0, 0, 0.737], ["As", "2b", 0.5, 0, 0.5971]], "relaxed_in": "r²SCAN", "before_relaxation": {"source": "a calculated one from the Alexandria database", "space_group": "Amm2", "cell": {"a": 3.659, "b": 3.351, "c": 10.065}, "sites": [["Ta", "2a", 0, 0, 0], ["Ta", "2b", 0.5, 0, 0.3275], ["Co", "2a", 0, 0, 0.7403], ["As", "2b", 0.5, 0, 0.5988]]}}, "values": {"formation_energy_eV_per_atom": -0.309, "energy_above_hull_meV_per_atom": 112, "cohesive_energy_eV_per_atom": 6.19, "band_gap_eV": 0.0, "states_at_fermi_level_per_eV_per_atom": 0.52, "unenhanced_sommerfeld_coefficient_mJ_per_K2_per_mol_of_atoms": 1.22, "density_g_per_cm3": 13.55, "volume_Å3_per_atom": 15.19, "magnetic_order": "antiferromagnetic", "kind_of_order_is_decided_in_this_method": true, "net_moment_μB_per_formula_unit": 0.0, "formation_energy_with_spin_orbit_eV_per_atom": -0.311, "band_gap_with_spin_orbit_eV": 0.0, "states_at_fermi_level_with_spin_orbit_per_eV_per_atom": 0.53, "dimensions_of_bonding": 3, "is_polar": true, "nearest_neighbours_Å": {"Co–As": 2.32, "Ta–Co": 2.63}, "neighbours": {"Ta1": "3 Co (1 at 2.64 and 2 at 2.89 Å), 4 As at 2.65 Å and 10 Ta at 3.01 to 3.77 Å", "Ta2": "4 Co at 2.63 Å, 3 As (1 at 2.70 and 2 at 2.84 Å) and 6 Ta (4 at 3.01 and 2 at 3.29 Å)", "Co": "2 As at 2.32 Å (105° apart) and 7 Ta (4 at 2.63, 1 at 2.64 and 2 at 2.89 Å)", "As": "2 Co at 2.32 Å (105° apart) and 7 Ta (4 at 2.65, 1 at 2.70 and 2 at 2.84 Å)"}, "shortest_distances_of_other_pairs_Å": {"Co–Co": 3.29}, "lowest_mixture_of_other_formulas": [{"formula": "TaAs", "space_group": "I4_1md", "share_of_atoms": 0.5, "formation_energy_eV_per_atom": -0.636, "structure_is_from": "the Materials Project"}, {"formula": "TaCo", "space_group": "Pm-3m", "share_of_atoms": 0.5, "formation_energy_eV_per_atom": -0.207, "structure_is_from": "the Materials Project"}], "energy_above_that_mixture_meV_per_atom": 112}, "notes_on_the_results": {"notes": ["Through its 4 As, Ta1 shares edges with 6 Ta, and corners with 12 Ta (Ta–As–Ta 68 to 137°). Through its 3 As, Ta2 shares edges with 2 Ta, and corners with 14 Ta (Ta–As–Ta 68 to 145°). That count leaves out Co."]}, "run_times": {"relaxation_and_ground_state": ["The learned potential PET-OMat, first guess at the structure, which DFT may not use (4 atoms): 11 s on 4 vCPUs (AMD EPYC).", "r²SCAN single point, 9 runs: from 10 s (4 atoms, 540 k-points, light settings) to 76 s (8 atoms, 270 k-points, spin-polarised, light settings) on 4 vCPUs (Intel Xeon), summing to 5.2 min.", "r²SCAN single point, 5 runs (spin-polarised): from 23 s (16 atoms, 144 k-points, light settings) to 56 s (8 atoms, 1,800 k-points) on 16 vCPUs (Intel Xeon), summing to 3.1 min.", "r²SCAN relaxation, 4 runs (spin-polarised): from 14 s (4 atoms, 648 k-points, 6 steps) to 38 s (4 atoms, 3,600 k-points, 5 steps) on 16 vCPUs, summing to 1.7 min.", "r²SCAN single point with band energies (8 atoms, 1,800 k-points, bands at 318 k-points, spin-polarised): 75 s on 16 vCPUs (Intel Xeon).", "r²SCAN single point with density of states (8 atoms, 144 k-points, 1,152-point k-mesh for the density of states, spin-polarised): 20 s on 16 vCPUs (AMD EPYC).", "r²SCAN+SOC single point with density of states (8 atoms, 144 k-points, 1,152-point k-mesh for the density of states): 39 s on 16 vCPUs (Intel Xeon).", "Together these used 2.2 vCPU-hours."]}}